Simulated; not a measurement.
{"formula": "ZnAlAsS", "space_group": "R3m", "property": "surface energy and band edges", "of": {"face": "(0 1 -1 8)", "terminations": ["ZnAlAsS, with ZnAlAsS at 1.95 Å beneath it as cut", "ZnAlAsS, with ZnAlAsS at 1.95 Å beneath it as cut"]}, "method": {"name": "r²SCAN on a slab", "program": "dft"}, "notes": ["The cut breaks 2.3 Al–As (2.41 Å), 2.3 Al–S (2.31 Å), 2.3 Zn–As (2.42 Å) and 2.3 Zn–S (2.41 Å) bonds per nm², for the two new faces together.", "The slab's two sides end in the same planes, but their atoms may lie differently, so its energy and stress are their means, and any pair of numbers has one for each.", "The slab is bare and stoichiometric. A learned potential (PET-OMat) chose its cut.", "The remaining notes are on the crystal's structure and ground state.", "The gap in r²SCAN is typically 20 to 30% too narrow, by our tests."], "caution": "Some of these results are doubtful; see the notes after them.", "structure": {"cell": {"a": 3.932, "c": 19.068}, "sites": [["Zn", "3a", 0, 0, 0], ["Al", "3a", 0, 0, 0.4972], ["As", "3a", 0, 0, 0.8733], ["S", "3a", 0, 0, 0.3762]], "relaxed_in": "r²SCAN", "starting_structure": "a calculated one from the Alexandria database", "slab": {"atoms": 40, "thickness_A": 19.5, "surface_cell": {"a": 3.93, "b": 11.08, "gamma": 90.0}}}, "values": {"mean_surface_energy_J_per_m2": null, "ionisation_energy_eV": null, "electron_affinity_eV": null}, "ground_state": {"method": "r²SCAN", "program": "dft", "energy_above_hull_meV_per_atom": 3, "magnetic_order": "none"}, "notes_on_the_results": {"notes": ["As cut, the slab has an electric field inside, from a polar cut or from charge that passes between its sides, and it wasn't relaxed. Another termination of this face needn't have one. Such a field tilts a slab's levels, and makes its energy depend on its thickness. So its figures are unreliable, and none is given as a value."], "on_the_method": {"known_error": "None applies, since it gives no value."}}, "run_times": {"this_property": ["The learned potential PET-OMat, first guess at the structure, which DFT may not use (4 atoms): 11 s on 4 vCPUs (Intel Xeon).", "The learned potential PET-OMat, screening and relaxations of candidate slabs, 4 runs (at most 128 atoms): from 23 s (1 face) to 2.1 min (12 faces) on 16 vCPUs, summing to 4.1 min.", "r²SCAN relaxation in a fixed cell (28 atoms, 9 k-points, cell with vacuum, 4 steps): 26 s on 16 vCPUs (Intel Xeon).", "r²SCAN single point, 3 runs: from 6 s (4 atoms, 156 k-points) to 26 s (28 atoms, 9 k-points, cell with vacuum) on 4 vCPUs, summing to 40 s.", "r²SCAN relaxation in a fixed cell, 3 runs (cell with vacuum): from 12 s (20 atoms, 15 k-points, 5 steps) to 68 s (28 atoms, 36 k-points, 6 steps) on 16 vCPUs (Intel Xeon), summing to 1.8 min.", "r²SCAN single point, 9 runs (cell with vacuum): from 21 s (40 atoms, 9 k-points) to 3.2 min (32 atoms, 98 k-points) on 16 vCPUs (Intel Xeon), summing to 12 min.", "r²SCAN single point, 8 runs: from 12 s (4 atoms, 144 k-points) to 3.9 min (4 atoms, 3,920 k-points) on 4 vCPUs (Intel Xeon), summing to 10 min.", "r²SCAN single point with band energies, 2 runs (cell with vacuum): 67 s (40 atoms, 9 k-points, bands at 20 k-points) and 77 s (28 atoms, 64 k-points, bands at 32 k-points) on 16 vCPUs (Intel Xeon).", "r²SCAN single point with band energies (4 atoms, 108 k-points, bands at 1 k-point): 7 s on 4 vCPUs (Intel Xeon).", "HSE06 single point, 3 runs: from 10 s (4 atoms, 108 k-points) to 75 s (20 atoms, 15 k-points, cell with vacuum) on 16 vCPUs (Intel Xeon), summing to 2.3 min.", "Together these used 6.9 vCPU-hours.", "These runs were for 5 cuts of its faces together."]}}